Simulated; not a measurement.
{"formula": "Sr6NiRh", "space_group": "C2/m", "property": "plasma frequency and Fermi velocity", "method": {"name": "r²SCAN+rVV10", "program": "The DFT code and BoltzTraP2 26.3.1", "known_error": "In our tests on 28 metals, its plasma frequencies missed the measured ones by 13% in the median and were mostly too high, most of all in the magnets Fe and FeSn, at 1.7 and 2.6 times the measured."}, "notes": ["BoltzTraP2 interpolated the bands from 1412 irreducible k-points. The sums over the Fermi surface are at 300 K, without spin–orbit coupling. The plasma frequency is Drude's, unscreened. All electrons are taken to have one mean free path λ, which isn't calculated. Correlations that make electrons heavier are left out.", "These are the figures of the magnetic order that is given, and can change much with that order."], "caution": "The crystal's structure or ground state is in some doubt; see the notes after the results.", "values": {"plasma_frequency_eV": 2.21, "rms_fermi_velocity_1e5_m_per_s": 3.72, "resistivity_times_mean_free_path_1e-16_ohm_m2": 39.8, "lowest_plasma_frequency_eV": 1.9, "highest_plasma_frequency_eV": 2.65, "resistivity_times_mean_free_path_along_best_axis_1e-16_ohm_m2": 28.0, "resistivity_times_mean_free_path_along_worst_axis_1e-16_ohm_m2": 50.5, "spin_polarisation_of_current_percent": -8}, "structure": {"cell": {"a": 7.323, "b": 12.727, "c": 7.323, "beta": 107.76}, "sites": [["Sr", "4i", 0.2512, 0, 0.7492], ["Sr", "8j", 0.2485, 0.3428, 0.748], ["Ni", "2a", 0, 0, 0], ["Rh", "2d", 0, 0.5, 0.5]], "relaxed_in": "r²SCAN+rVV10", "starting_structure": "a calculated one from the Alexandria database"}, "ground_state": {"method": "r²SCAN+rVV10", "program": "dft", "energy_above_hull_meV_per_atom": 75, "magnetic_order": "ferrimagnetic", "kind_of_order_is_decided_in_this_method": false}, "notes_on_the_results": {"notes": ["The plasma frequency is 2.65 eV at 13° from [101], 2.00 at 13° from [10−1] and 1.90 along b, with a root mean square of 2.21.", "The resistivity times λ is 28.0 × 10⁻¹⁶ Ω m² at 9° from [101] and 50.5 across that direction, with a harmonic mean of 39.8.", "The mean plasma frequency is 1.50 eV for the majority spin and 1.63 eV for the minority spin, which add in squares. In these sums the two spins have 0.28 and 0.27 states per eV and atom, with root-mean-square velocities of 3.54 and 3.90 × 10⁵ m/s. With one relaxation time, the current's spin polarisation is 8%, in favour of the minority spin.", "The remaining notes are on the crystal's structure and ground state.", "The magnetic order is undecided, since the lowest states are too close to rank with confidence. DFT often gives a metal weak moments that the real one lacks, so this one's may not be real."]}, "run_times": {"this_property": ["r²SCAN+rVV10 single point with band energies, 8 runs (8 atoms, 288 k-points, spin-polarised): from 74 s (bands at 553 k-points) to 95 s (bands at 193 k-points) on 16 vCPUs (AMD EPYC), summing to 12 min.", "BoltzTraP2, band interpolation and Boltzmann transport, 4 runs (8 atoms, 10 bands): from 4 s (88 irreducible k-points) to 15 s (1,412 irreducible k-points) on 4 vCPUs (AMD EPYC), summing to 31 s.", "Together these used 3.1 vCPU-hours."]}}